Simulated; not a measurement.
{"formula": "Sc2Ti2GeSi", "space_group": "P4mm", "property": "relaxed structure and formation energy", "method": {"name": "r²SCAN", "program": "dft", "known_error": "On alloys and other crystals with few anions or none in our tests, it missed measured formation enthalpies by 0.05 eV per atom and volumes by 1.5% on average. Its competing phases and elements may have used any of our builds. Put on one zero, their energies agreed within 0.13 meV per atom in nine of ten, but about one magnetic run in fifty ended in another state."}, "notes": ["A learned potential took the relaxation's first steps, and DFT finished it. No distortion of lower symmetry was looked for, except any that an order of spins or orbitals brings, so the crystal may be unstable against one.", "The hull is built from a list of measured and predicted phases of these elements, in the same method. Most of those were relaxed by a learned potential and then loosely by DFT, which in a few left the potential's cell as it was.", "In our tests the cohesive energies of 22 transition metals missed by 0.4 eV per atom on average, and a compound carries its elements' errors in proportion.", "The states at the Fermi level are averaged over about 0.1 eV.", "A label such as Sc1 counts that element's sites, in the structure's order.", "Our list of phases has no other structure of this formula, so none was compared.", "r²SCAN can give a metal moments that are too large, or that the real one lacks, and can choose the wrong order."], "values": {"formation_energy_eV_per_atom": -0.772, "energy_above_hull_meV_per_atom": 0, "cohesive_energy_eV_per_atom": 5.1, "band_gap_eV": 0.0, "states_at_fermi_level_per_eV_per_atom": 0.44, "unenhanced_sommerfeld_coefficient_mJ_per_K2_per_mol_of_atoms": 1.03, "density_g_per_cm3": 4.31, "volume_Å3_per_atom": 18.4, "magnetic_order": "antiferromagnetic", "kind_of_order_is_decided_in_this_method": true, "net_moment_μB_per_formula_unit": 0.0, "dimensions_of_bonding": 3, "is_polar": true, "nearest_neighbours_Å": {"Ti–Si": 2.69, "Ti–Ge": 2.74, "Sc–Ge": 2.83, "Sc–Si": 2.83}, "neighbours": {"Sc1": "4 Si at 2.83 Å, 1 Ge at 2.86 Å, 4 Ti at 3.16 Å and 4 Sc at 3.54 Å", "Sc2": "4 Ge at 2.83 Å, 1 Si at 2.86 Å, 4 Ti at 3.22 Å and 4 Sc at 3.54 Å", "Ti": "2 Si at 2.69 Å, 2 Ge at 2.74 Å, 4 Ti at 2.75 Å and 4 Sc (2 at 3.16 and 2 at 3.22 Å) [cuboctahedron]", "Ge": "4 Ti at 2.74 Å and 5 Sc (4 at 2.83 and 1 at 2.86 Å)", "Si": "4 Ti at 2.69 Å and 5 Sc (4 at 2.83 and 1 at 2.86 Å)"}, "shortest_distances_of_other_pairs_Å": {"Ge–Ge": 3.89, "Si–Si": 3.89}, "lowest_mixture_of_other_formulas": [{"formula": "Sc5Ge3", "space_group": "P6_3/mcm", "share_of_atoms": 0.444, "formation_energy_eV_per_atom": -0.919, "structure_is_from": "the Materials Project"}, {"formula": "Ti2Si", "space_group": "I4/mcm", "share_of_atoms": 0.333, "formation_energy_eV_per_atom": -0.714, "structure_is_by_analogy": true}, {"formula": "ScTiSi", "space_group": "P4/nmm", "share_of_atoms": 0.167, "formation_energy_eV_per_atom": -0.738, "structure_is_by_analogy": true}, {"formula": "Ti", "share_of_atoms": 0.056}], "energy_above_that_mixture_meV_per_atom": -2}, "structure": {"cell": {"a": 3.895, "c": 7.277}, "sites": [["Sc", "1a", 0, 0, 0], ["Sc", "1b", 0.5, 0.5, 0.3059], ["Ti", "2c", 0.5, 0, 0.6576], ["Ge", "1a", 0, 0, 0.3937], ["Si", "1b", 0.5, 0.5, 0.9122]], "relaxed_in": "r²SCAN", "before_relaxation": {"source": "a calculated one from the Open Quantum Materials Database", "space_group": "P4mm", "cell": {"a": 3.885, "c": 7.276}, "sites": [["Sc", "1a", 0, 0, 0], ["Sc", "1b", 0.5, 0.5, 0.3099], ["Ti", "2c", 0.5, 0, 0.6602], ["Ge", "1a", 0, 0, 0.3953], ["Si", "1b", 0.5, 0.5, 0.9144]]}}, "notes_on_the_results": {"notes": ["The formation energy is relative to hcp Sc (ferromagnetic in r²SCAN, unlike the real metal; the moments lower that metal by about 40 meV per Sc atom), ω-Ti (lower in r²SCAN than its usual form), diamond Ge and diamond Si."]}, "run_times": {"relaxation_and_ground_state": ["The learned potential PET-MAD, first guess at the structure, which DFT may not use (6 atoms): 10 s on 4 vCPUs (AMD EPYC).", "r²SCAN single point, 10 runs: from 11 s (6 atoms, 72 k-points, spin-polarised) to 51 s (6 atoms, 810 k-points, spin-polarised) on 4 vCPUs (AMD EPYC), summing to 4.0 min.", "r²SCAN single point, 8 runs (spin-polarised): from 10 s (12 atoms, 200 k-points, light settings) to 46 s (24 atoms, 200 k-points) on 16 vCPUs (AMD EPYC), summing to 3.1 min.", "r²SCAN relaxation, 2 runs (spin-polarised, 5 steps): 15 s (6 atoms, 384 k-points) and 59 s (24 atoms, 5×5×5 k-mesh) on 16 vCPUs (AMD EPYC).", "r²SCAN single point, 2 runs (spin-polarised, light settings): 49 s (12 atoms, 196 k-points) and 1.9 min (6 atoms, 384 k-points) on 4 vCPUs (AMD EPYC).", "r²SCAN single point with band energies (12 atoms, 400 k-points, bands at 123 k-points, spin-polarised): 43 s on 16 vCPUs (AMD EPYC).", "Together these used 1.8 vCPU-hours."]}}